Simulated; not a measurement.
{"formula": "RbCd2F5", "space_group": "Immm", "property": "electric field gradients and quadrupole couplings", "method": {"name": "r²SCAN", "program": "dft", "known_error": "In our tests on 74 crystals, 83 quadrupole couplings of various elements lay typically 10% from the measured ones, and within 25% four times in five, though small ones can be far off."}, "notes": ["The gradients are for atoms at rest. Vzz is the tensor's principal value of largest size. A coupling is the size of eQVzz/h, for the isotope's tabulated quadrupole moment Q (Stone, IAEA, INDC(NDS)-0833, 2021). A site's number counts its element's sites in the structure's order.", "The remaining notes are on the crystal's structure and ground state.", "The gap of a halide in r²SCAN is typically 25 to 35% too narrow, by our tests."], "values": {"sites": {"Rb": {"Vzz_1e21_V_per_m2": -4.87, "asymmetry": 0.35, "Vzz_axis": "along b (towards a neighbouring F)", "isotope": "87Rb", "quadrupole_coupling_size_MHz": 15.7, "highest_NQR_line_MHz": 8.02}, "Cd": {"Vzz_1e21_V_per_m2": -3.56, "asymmetry": 0.14}, "F1": {"Vzz_1e21_V_per_m2": 10.4, "asymmetry": 0.24}, "F2": {"Vzz_1e21_V_per_m2": -2.86, "asymmetry": 0.07}}}, "structure": {"cell": {"a": 3.532, "b": 5.727, "c": 11.94}, "sites": [["Rb", "2a", 0, 0, 0], ["Cd", "4j", 0.5, 0, 0.3164], ["F", "2d", 0.5, 0, 0.5], ["F", "8l", 0, 0.256, 0.3373]], "relaxed_in": "r²SCAN", "starting_structure": "a calculated one from the Alexandria database"}, "ground_state": {"method": "r²SCAN", "program": "dft", "energy_above_hull_meV_per_atom": 29, "magnetic_order": "none"}, "run_times": {"this_property": ["r²SCAN single point with electric field gradients (8 atoms, 432 k-points): 15 s on 4 vCPUs (Intel Xeon)."]}}